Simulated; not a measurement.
{"formula": "KTh2V3O12", "space_group": "C2/c", "property": "electric field gradients and quadrupole couplings", "method": {"name": "r²SCAN", "program": "dft", "known_error": "In our tests on 74 crystals, 83 quadrupole couplings of various elements lay typically 10% from the measured ones, and within 25% four times in five, though small ones can be far off."}, "notes": ["The gradients are for atoms at rest. Vzz is the tensor's principal value of largest size. A coupling is the size of eQVzz/h, for the isotope's tabulated quadrupole moment Q (Stone, IAEA, INDC(NDS)-0833, 2021). A site's number counts its element's sites in the structure's order.", "Spin–orbit coupling is left out, which can move the gradients at and beside Th. In our tests it moved some heavy elements' by next to nothing, and Bi's in Bi₂Se₃ by over half.", "We haven't compared a gradient at Th with measurement, so the known error doesn't cover it.", "The remaining notes are on the crystal's structure and ground state.", "In a chromate or an alkali metal's vanadate, the gap in r²SCAN can be too wide, as four were by 15 to 23% in our tests."], "caution": "Some of these results are doubtful; see the notes after them.", "values": {"sites": {"K": {"Vzz_1e21_V_per_m2": -2.0, "asymmetry": 0.46, "isotope": "39K", "quadrupole_coupling_size_MHz": 2.91, "highest_NQR_line_MHz": 1.51}, "Th": {"Vzz_1e21_V_per_m2": 38.5, "asymmetry": 0.51, "isotope": "229Th", "quadrupole_coupling_size_MHz": 2895, "highest_NQR_line_MHz": 830}, "V1": {"Vzz_1e21_V_per_m2": -5.57, "asymmetry": 0.28, "Vzz_axis": "at 43° to its shortest bond (to O)", "isotope": "51V", "quadrupole_coupling_size_MHz": 7.0, "highest_NQR_line_MHz": 1.49}, "V2": {"Vzz_1e21_V_per_m2": 5.95, "asymmetry": 0.55, "Vzz_axis": "at 87° to its shortest bond (to O)", "isotope": "51V", "quadrupole_coupling_size_MHz": 7.48, "highest_NQR_line_MHz": 1.55}, "O1": {"Vzz_1e21_V_per_m2": 1.29, "asymmetry": 0.66, "isotope": "17O", "quadrupole_coupling_size_MHz": 0.8, "highest_NQR_line_MHz": 0.224}, "O2": {"Vzz_1e21_V_per_m2": -1.4, "asymmetry": 0.83, "isotope": "17O", "quadrupole_coupling_size_MHz": 0.866, "highest_NQR_line_MHz": 0.236}, "O3": {"Vzz_1e21_V_per_m2": 2.1, "asymmetry": 1.0, "isotope": "17O", "quadrupole_coupling_size_MHz": 1.3, "highest_NQR_line_MHz": 0.345}, "O4": {"Vzz_1e21_V_per_m2": 1.93, "asymmetry": 0.42, "isotope": "17O", "quadrupole_coupling_size_MHz": 1.2, "highest_NQR_line_MHz": 0.347}, "O5": {"Vzz_1e21_V_per_m2": -3.13, "asymmetry": 0.24, "isotope": "17O", "quadrupole_coupling_size_MHz": 1.94, "highest_NQR_line_MHz": 0.575}, "O6": {"Vzz_1e21_V_per_m2": -2.92, "asymmetry": 0.45, "isotope": "17O", "quadrupole_coupling_size_MHz": 1.81, "highest_NQR_line_MHz": 0.523}}}, "structure": {"cell": {"a": 18.538, "b": 7.121, "c": 8.12, "beta": 101.02}, "sites": [["K", "4e", 0, 0.118, 0.25], ["Th", "8f", 0.1537, 0.4074, 0.0356], ["V", "4e", 0, 0.6096, 0.25], ["V", "8f", 0.1894, 0.0821, 0.6843], ["O", "8f", 0.0313, 0.2636, 0.9253], ["O", "8f", 0.076, 0.4725, 0.2454], ["O", "8f", 0.1391, 0.1168, 0.1662], ["O", "8f", 0.1497, 0.2621, 0.5628], ["O", "8f", 0.2039, 0.1498, 0.8906], ["O", "8f", 0.2195, 0.4624, 0.324]], "relaxed_in": "r²SCAN", "starting_structure": "a calculated one from the Materials Project"}, "ground_state": {"method": "r²SCAN", "program": "dft", "energy_above_hull_meV_per_atom": 0, "magnetic_order": "none"}, "notes_on_the_results": {"notes": ["By Löwdin's projections, V1's d orbitals hold 3.31 electrons, and dxy + dx²−y² − (dxz + dyz)/2 − dz² is −0.06, with z along the axis of Vzz; V2's d orbitals hold 3.27 electrons, and dxy + dx²−y² − (dxz + dyz)/2 − dz² is +0.11, with z along the axis of Vzz. These counts move charge from anions to cations, so they compare only between sites with like neighbours, and to about 0.03 electron. A positive imbalance makes Vzz more positive, but uneven p orbitals, which aren't counted, often outweigh it.", "Where the asymmetry is near 1, Vzz's sign and axis say little."]}, "run_times": {"this_property": ["r²SCAN single point with electric field gradients (36 atoms, 100 k-points): 22 s on 16 vCPUs (AMD EPYC).", "r²SCAN single point (36 atoms, 100 k-points): 27 s on 16 vCPUs (AMD EPYC).", "Together these used 13 vCPU-minutes."]}}